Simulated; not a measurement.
{"formula": "CrRu5Al4", "space_group": "P4/mmm", "property": "plasma frequency and Fermi velocity", "method": {"name": "r²SCAN", "program": "The DFT code and BoltzTraP2 26.3.1", "known_error": "In our tests on 28 metals, its plasma frequencies missed the measured ones by 13% in the median and were mostly too high, most of all in the magnets Fe and FeSn, at 1.7 and 2.6 times the measured."}, "notes": ["BoltzTraP2 interpolated the bands from 544 irreducible k-points. The sums over the Fermi surface are at 300 K, without spin–orbit coupling. The plasma frequency is Drude's, unscreened. All electrons are taken to have one mean free path λ, which isn't calculated. Correlations that make electrons heavier are left out.", "These are the figures of the magnetic order that is given, and can change much with that order.", "The remaining notes are on the crystal's structure and ground state.", "r²SCAN puts the magnetic metals Cr, Fe and Co too low in energy beside many of their compounds, so one that has been made can seem unstable, most of all where that element is among its competing phases.", "r²SCAN can give a metal moments that are too large, or that the real one lacks, and can choose the wrong order."], "structure": {"cell": {"a": 2.97, "c": 14.965}, "sites": [["Cr", "1a", 0, 0, 0], ["Ru", "1d", 0.5, 0.5, 0.5], ["Ru", "2h", 0.5, 0.5, 0.0985], ["Ru", "2h", 0.5, 0.5, 0.299], ["Al", "2g", 0, 0, 0.202], ["Al", "2g", 0, 0, 0.4005]], "relaxed_in": "r²SCAN", "starting_structure": "a calculated one from the Alexandria database"}, "values": {"plasma_frequency_eV": 5.08, "rms_fermi_velocity_1e5_m_per_s": 4.6, "resistivity_times_mean_free_path_1e-16_ohm_m2": 10.9, "lowest_plasma_frequency_eV": 1.82, "highest_plasma_frequency_eV": 6.09, "resistivity_times_mean_free_path_along_best_axis_1e-16_ohm_m2": 7.76, "resistivity_times_mean_free_path_along_worst_axis_1e-16_ohm_m2": 54.1}, "ground_state": {"method": "r²SCAN", "program": "dft", "energy_above_hull_meV_per_atom": 9, "magnetic_order": "antiferromagnetic"}, "notes_on_the_results": {"notes": ["The plasma frequency is 6.09 eV in the ab plane and 1.82 along c, with a root mean square of 5.08. On their own k-mesh, these sums have 0.62 states per eV and atom at the Fermi level.", "The resistivity times λ is 7.76 × 10⁻¹⁶ Ω m² in the ab plane and 54.1 along c, with a harmonic mean of 10.9."]}, "run_times": {"this_property": ["r²SCAN single point with band energies, 8 runs (20 atoms, 338 k-points, spin-polarised): from 27 s (bands at 45 k-points) to 1.7 min (bands at 320 k-points) on 16 vCPUs (AMD EPYC), summing to 8.3 min.", "BoltzTraP2, band interpolation and Boltzmann transport, 4 runs (20 atoms, 44 bands): from 10 s (45 irreducible k-points) to 15 s (544 irreducible k-points) on 4 vCPUs (AMD EPYC), summing to 45 s.", "Together these used 2.3 vCPU-hours."]}}